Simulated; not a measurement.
{"formula": "Hf4ZrC5", "space_group": "I4/m", "property": "optical response and colour of a metal", "method": {"name": "r²SCAN", "program": "dft", "known_error": "In our tests on 21 metals, its reflectance near 633 nm missed the measured one by 4 percentage points in the median, but by 19 to 28 in copper, TiN and AuAl₂, and in an earlier test by 38 in VN."}, "notes": ["The spectrum is that of independent particles, without local fields or spin–orbit coupling. The free electrons' damping isn't calculated, but taken as 0.1 eV. The transitions between bands are smeared by 0.1 eV, and their lifetimes, which would smooth peaks and dips, are left out.", "A reflectance is a flat surface's at normal incidence, and the colour is that of its mirror reflection in daylight. They and ε are means over polarisations. The film is free-standing and has that mean ε, and the sunlight is AM1.5G. The sphere is far smaller than the wavelength, and a value for a range is a mean over photon energy.", "The lowest plasmon is taken as the first energy at which ε₁ rises through zero with an ε₂ under 2, or under 5 if that zero is sharp. The strongest peak of energy loss can lie far higher. Over 8 eV ε₁ often grazes zero, so the plasmon can be many eV wide, and another zero could have counted. Its energy hasn't been tested against measurement."], "values": {"unscreened_plasma_energy_of_free_electrons_eV": 3.57, "polarisation_of_plasmon_and_onset": "none, as they are those of the mean ε", "lowest_plasmon_eV": 16.34, "interband_onset_eV": null, "reflectance_percent": {"450 nm": 39, "550 nm": 43, "633 nm": 45, "650 nm": 46}, "permittivity_at_633_nm": {"ε1": 3.2, "ε2": 15}, "interband_ε2": {"0.5 eV": 26, "0.75 eV": 30, "1 eV": 25, "1.25 eV": 20, "1.5 eV": 17, "2 eV": 14, "3 eV": 10, "5 eV": 8.8}, "colour_CIELAB": {"L*": 71, "a*": 1, "b*": 4, "C*": 4}, "sunlight_absorbed_by_an_opaque_piece_percent": 52, "daylight_through_a_10_nm_film_percent": 33, "width_of_hyperbolic_range_eV": 0.0, "absorption_of_a_small_sphere_in_water_um2_per_um3": {"400 to 700 nm": 16, "700 to 1350 nm": 6.8}, "mean_interband_ε2_from_800_to_2500_nm": 24}, "structure": {"cell": {"a": 7.36, "c": 4.654}, "sites": [["Hf", "8h", 0.1998, 0.3997, 0], ["Zr", "2a", 0, 0, 0], ["C", "2b", 0, 0, 0.5], ["C", "8h", 0.1007, 0.6982, 0]], "relaxed_in": "r²SCAN", "starting_structure": "a calculated one from the Alexandria database"}, "ground_state": {"method": "r²SCAN", "program": "dft", "energy_above_hull_meV_per_atom": 3, "magnetic_order": "none"}, "notes_on_the_results": {"notes": ["The mean ε₁ first rises through zero at 0.71 eV, but with an ε₂ of 34 that is too damped to count as a plasmon. The lowest zero that is sharp, or has little loss, is the plasmon at 16.34 eV.", "Up to 8 eV, the mean ε₂ of the transitions between bands has a local peak of 30 at 0.7 eV. It is already over 1 at 0.3 eV, the lowest energy that is looked at, so no onset is given. A clear window, in which it stays under 1 just above the plasmon, is looked for only where the plasmon lies under 5 eV.", "The absorption of a small sphere of it in water has no strong, clear peak between 0.5 and 5 eV, but rises to 37 μm² per μm³ by 5 eV. The sphere's plasmon needs ε₁ near −3.5 and a small ε₂."]}, "run_times": {"this_property": ["r²SCAN single point with independent-particle optics (10 atoms, 500 k-points, 66 empty bands): 32 min on 4 vCPUs (AMD EPYC)."]}}